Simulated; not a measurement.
{"formula": "Sc4RhPd2Ag", "space_group": "R-3m", "property": "optical response and colour of a metal", "method": {"name": "r²SCAN", "program": "dft", "known_error": "In our tests on 21 metals, its reflectance near 633 nm missed the measured one by 4 percentage points in the median, but by 19 to 28 in copper, TiN and AuAl₂, and in an earlier test by 38 in VN."}, "notes": ["The spectrum is that of independent particles, without local fields or spin–orbit coupling. The free electrons' damping isn't calculated, but taken as 0.1 eV. The transitions between bands are smeared by 0.1 eV, and their lifetimes, which would smooth peaks and dips, are left out.", "A reflectance is a flat surface's at normal incidence, and the colour is that of its mirror reflection in daylight. They and ε are means over polarisations. The film is free-standing and has that mean ε, and the sunlight is AM1.5G. The sphere is far smaller than the wavelength, and a value for a range is a mean over photon energy. The dip is the lowest clear local minimum from 390 to 750 nm, and its place is only rough.", "The lowest plasmon is taken as the first energy at which ε₁ rises through zero with an ε₂ under 2, or under 5 if that zero is sharp. The strongest peak of energy loss can lie far higher. Over 8 eV ε₁ often grazes zero, so the plasmon can be many eV wide, and another zero could have counted. Its energy hasn't been tested against measurement."], "values": {"unscreened_plasma_energy_of_free_electrons_eV": 5.15, "least_unscreened_plasma_energy_over_polarisations_eV": 5.06, "polarisation_of_plasmon_and_onset": "none, as they are those of the mean ε", "lowest_plasmon_eV": 11.31, "interband_onset_eV": null, "reflectance_percent": {"450 nm": 23, "550 nm": 45, "633 nm": 52, "650 nm": 54}, "permittivity_at_633_nm": {"ε1": -3.9, "ε2": 7.6}, "dip_in_reflectance": {"wavelength_nm": 440, "reflectance_percent": 23}, "interband_ε2": {"0.5 eV": 80, "0.75 eV": 33, "1 eV": 26, "1.25 eV": 13, "1.5 eV": 8.2, "2 eV": 7.3, "3 eV": 5.6, "5 eV": 11}, "plasmonic_quality_−ε1/ε2_at_633_nm": 0.52, "colour_CIELAB": {"L*": 73, "a*": -3, "b*": 24, "C*": 25}, "sunlight_absorbed_by_an_opaque_piece_percent": 38, "daylight_through_a_10_nm_film_percent": 49, "width_of_hyperbolic_range_eV": 0.0, "absorption_of_a_small_sphere_in_water_um2_per_um3": {"400 to 700 nm": 29, "700 to 1350 nm": 6.4}, "mean_interband_ε2_from_800_to_2500_nm": 27}, "structure": {"cell": {"a": 4.667, "c": 22.96}, "sites": [["Sc", "6c", 0, 0, 0.1202], ["Sc", "6c", 0, 0, 0.3714], ["Rh", "3a", 0, 0, 0], ["Pd", "6c", 0, 0, 0.2506], ["Ag", "3b", 0, 0, 0.5]], "relaxed_in": "r²SCAN", "starting_structure": "a calculated one from the Alexandria database"}, "ground_state": {"method": "r²SCAN", "program": "dft", "energy_above_hull_meV_per_atom": 8, "magnetic_order": "none"}, "notes_on_the_results": {"notes": ["The free electrons' plasma energy is 5.15 eV (5.2 across c and 5.1 along c). The mean ε₁ first rises through zero at 2.59 eV, but with an ε₂ of 4.9 that is too damped to count as a plasmon. With such a loss a zero counts only if its width is under a fifth of its energy, and this one's width is 0.81 eV. The lowest zero that is sharp, or has little loss, is the plasmon at 11.31 eV.", "Up to 8 eV, the mean ε₂ of the transitions between bands has a local peak of 13 at 4.3 eV. It is already over 1 at 0.3 eV, the lowest energy that is looked at, so no onset is given. A clear window, in which it stays under 1 just above the plasmon, is looked for only where the plasmon lies under 5 eV.", "Between 0.5 and 5 eV, a small sphere of it in water absorbs with its most prominent peak at 2.50 eV, where its cross-section for each volume is 41 μm² per μm³ and ε is −1.6 + 5.7i for the polarisation that absorbs most. By 5 eV that cross-section has risen further, to 49. The sphere's plasmon needs ε₁ near −3.5 and a small ε₂.", "From 4.56 eV to 4.70 eV, ε₁ is negative for one polarisation and positive for another. But to count as hyperbolic it has to be larger in size than ε₂ in both, and no such range is 0.05 eV wide. Within that stretch it comes nearest at 4.62 eV, where ε is 0.77 + 13i across c and −0.77 + 14i along c."]}, "run_times": {"this_property": ["r²SCAN single point with independent-particle optics (8 atoms, 500 k-points, 137 bands, k·p interpolation between the k-points): 1.9 min on 4 vCPUs (AMD EPYC)."]}}